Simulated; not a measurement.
{"material": "WC on N-terminated diamond(111)", "family": "contacts to diamond", "design": {"semiconductor": "diamond", "face": "(111)", "contact": "WC", "termination": "N"}, "name": "WC on N-terminated diamond(111)", "semiconductor": "diamond", "semiconductor_face": "(111)", "contact": "WC", "contact_structure": "WC type", "contact_space_group": "P-6m2", "spin": "none, so any magnetic order is left out", "terminating_element": "N", "segregated_element": null, "method": "Periodic cells of alternating semiconductor and contact, each with two interfaces and its own orientation of the contact, which takes the strain. The learned potential PET-MAD chose each cell's endings and arrangement. Our DFT code then relaxed all but the semiconductor's middle in r²SCAN (PAW, 480 eV). A barrier joins r²SCAN's Fermi level to the bulk's HSE06 band edges through the electrostatic potential in that middle, with spin–orbit coupling in the valence edge. It and the interface energy are means of the cell's two interfaces. The interface energy is against the bulk semiconductor and the strained contact, whose strain energy is the learned potential's, at the chemical potentials given, which are in the middle of any range that is left free, and against the pure element for any added atoms. That with no reservoir has each cell at the potentials that favour it least, of those that the two crystals allow. A relaxation has settled once its forces are under 0.12 eV/Å and the next step promises under 0.03 eV, or once they are under 0.35 eV/Å and two steps have gained under 0.03 eV.", "check_against_measurements": {"summary": "This method failed its comparison with measurements on such contacts. Against published hole barriers of 38 contacts on bare or terminated diamond, it was 0.62 eV off (root mean square), and 0.31 eV too high on average. The difference between two contacts or terminations was 0.66 eV off, which ties with the 0.67 eV of predicting none. Compounds and interface energies are unchecked. That comparison came before terminated faces were made to keep their order, and a rerun of most of those cases was no better. The calculated gap is 5.30 eV, against a measured 5.47 (as quoted by Baumann and Nemanich, Journal of Applied Physics 83, 2072, 1998). So these values are this method's, and aren't known to be a real contact's.", "properties": {}}, "notes": ["with one cell, the barrier is that of the arrangement found, and another search could give a different one", "every interface is clean and at 0 K; the search lets the outer 3 to 4 Å of each crystal mix, which for a reactive metal can take up most or all of the contact, as that may be only 11 Å thick", "the search is short and can miss the lowest arrangement, and the barriers have no image lowering or band bending", "the k-mesh is shifted to leave out the zone's centre, so states at a band's very edge aren't sampled; a negative barrier means that the Fermi level lies in the band, and its size is rough", "VASP supplied the band edges' small steps from the k-mesh to the true extrema, and the spin–orbit shift", "each face has one terminating atom for each of its outer atoms, and the search favoured arrangements that keep that layer on it under the contact"], "electron_barrier_eV": 3.27, "hole_barrier_eV": 2.03, "hse06_band_gap_eV": 5.3, "interface_energy_J_per_m2": 4.41, "interface_energy_with_no_reservoir_J_per_m2": 4.41, "values_are": "means over the cells", "cells_without_a_result": 0, "barrier_standard_error_eV": 0.17, "barrier_standard_error_is": "from the 0.17 eV by which such a contact's cells usually scatter", "chemical_potentials_against_the_elements_eV": {"C": 0.0, "W": -0.47}, "cells": [{"contact_face": "(0001)", "contact_strains_percent": [-0.2, -0.2], "area_angstrom2": 22.0, "formula": "C84N8W14", "electron_barrier_eV": 3.27, "hole_barrier_eV": 2.03, "interface_energy_J_per_m2": 4.41, "rough_electron_barriers_at_the_semiconductors_upper_and_lower_faces_from_the_field_in_its_middle_eV": [3.2, 3.34], "k_mesh": [6, 6, 1], "largest_force_eV_per_angstrom": 0.247, "relaxation_settled": true, "thickest_mixed_layer_angstrom": 0.0, "contact_atoms": 26, "contact_atoms_over_3.6_angstrom_from_the_semiconductors": 21, "structure_from_the_learned_potential": {"lattice_angstrom": [[5.035, 0.0, 0.0], [-2.518, 4.361, 0.0], [-2.892, 1.416, 33.963]], "species": ["W", "W", "W", "C", "C", "C", "W", "W", "N", "N", "N", "N", "C", "C", "C", "C", "C", "C", "C", "C", "C", "C", "C", "C", "C", "C", "C", "C", "C", "C", "C", "C", "C", "C", "C", "C", "C", "C", "C", "C", "C", "C", "C", "C", "C", "C", "C", "C", "C", "C", "C", "C", "C", "C", "C", "C", "C", "C", "C", "C", "C", "C", "C", "C", "C", "C", "C", "C", "C", "C", "C", "C", "C", "C", "C", "C", "C", "C", "C", "C", "C", "C", "C", "C", "N", "N", "N", "N", "W", "W", "W", "C", "C", "C", "W", "W", "W", "C", "C", "C", "W", "W", "W", "C", "C", "C"], "cartesian_positions_angstrom": [[2.509, 0.01, -14.046], [-0.009, 1.464, -14.047], [2.508, 2.918, -13.96], [4.157, 0.053, -12.671], [1.641, 1.421, -12.672], [-0.788, 2.918, -12.67], [-0.06, 1.429, -11.262], [2.451, 0.044, -11.256], [3.798, 0.521, -9.927], [1.28, 0.967, -9.903], [-0.622, 2.908, -9.87], [3.024, 2.904, -9.854], [3.778, 0.667, -8.51], [1.256, 0.791, -8.486], [2.605, 2.904, -8.474], [-0.085, 2.904, -8.454], [1.26, 3.59, -8.022], [-0.025, 1.447, -7.96], [2.539, 1.439, -7.952], [-1.263, 3.669, -7.879], [1.257, 3.612, -6.44], [-0.012, 1.451, -6.418], [2.527, 1.45, -6.415], [-1.256, 3.654, -6.386], [1.258, 2.171, -5.914], [-0.008, -0.003, -5.905], [2.528, -0.002, -5.899], [3.776, 2.185, -5.899], [2.519, -0.004, -4.357], [5.023, -0.003, -4.363], [1.254, 2.173, -4.366], [-1.264, 2.173, -4.357], [1.254, 0.719, -3.853], [-0.003, 2.904, -3.85], [3.771, 0.719, -3.843], [2.512, 2.904, -3.848], [1.259, 0.727, -2.313], [0.0, 2.907, -2.313], [3.777, 0.727, -2.313], [2.518, 2.907, -2.313], [2.518, 1.454, -1.799], [1.259, 3.634, -1.799], [0.0, 1.454, -1.799], [-1.259, 3.634, -1.799], [2.518, 1.454, -0.257], [1.259, 3.634, -0.257], [0.0, 1.454, -0.257], [-1.259, 3.634, -0.257], [-1.259, 2.18, 0.257], [-2.518, 4.361, 0.257], [1.259, 2.18, 0.257], [0.0, 4.361, 0.257], [-1.259, 2.18, 1.799], [-2.518, 4.361, 1.799], [1.259, 2.18, 1.799], [0.0, 4.361, 1.799], [0.0, 2.907, 2.313], [1.259, 0.727, 2.313], [2.518, 2.907, 2.313], [3.777, 0.727, 2.313], [0.001, 2.905, 3.855], [1.258, 0.722, 3.843], [2.508, 2.907, 3.85], [3.78, 0.725, 3.852], [0.01, 1.449, 4.356], [2.511, 1.448, 4.359], [-1.265, 3.63, 4.359], [1.256, 3.638, 4.379], [0.009, 1.451, 5.89], [2.512, 1.447, 5.9], [-1.26, 3.626, 5.9], [1.251, 3.643, 5.929], [3.781, 2.147, 6.385], [0.011, 0.007, 6.422], [1.258, 2.191, 6.429], [2.492, 0.004, 6.434], [3.791, 2.113, 7.875], [0.019, 0.007, 7.972], [2.484, -0.003, 7.999], [1.262, 2.214, 7.999], [2.613, 2.899, 8.404], [-0.076, 2.898, 8.462], [3.766, 0.604, 8.519], [1.249, 0.819, 8.551], [3.059, 2.886, 9.736], [-0.603, 2.885, 9.862], [3.758, 0.267, 10.043], [1.253, 1.142, 10.063], [2.032, 2.88, 11.35], [-0.325, 4.332, 11.369], [-0.329, 1.422, 11.364], [-1.233, 2.879, 12.76], [1.304, 4.344, 12.811], [1.301, 1.418, 12.813], [-0.39, 4.331, 14.207], [-0.39, 1.428, 14.207], [2.136, 2.88, 14.218], [1.289, 4.334, 15.642], [1.292, 1.425, 15.642], [-1.224, 2.882, 15.638], [-0.386, 1.427, 17.074], [2.132, 2.88, 17.074], [-0.386, 4.334, 17.082], [1.288, 4.334, 18.483], [1.296, 1.422, 18.482], [-1.222, 2.886, 18.483]]}, "structure_relaxed_in_r2scan": {"lattice_angstrom": [[5.035, 0.0, 0.0], [-2.518, 4.361, 0.0], [-2.858, 1.404, 33.833]], "species": ["W", "W", "W", "C", "C", "C", "W", "W", "N", "N", "N", "N", "C", "C", "C", "C", "C", "C", "C", "C", "C", "C", "C", "C", "C", "C", "C", "C", "C", "C", "C", "C", "C", "C", "C", "C", "C", "C", "C", "C", "C", "C", "C", "C", "C", "C", "C", "C", "C", "C", "C", "C", "C", "C", "C", "C", "C", "C", "C", "C", "C", "C", "C", "C", "C", "C", "C", "C", "C", "C", "C", "C", "C", "C", "C", "C", "C", "C", "C", "C", "C", "C", "C", "C", "N", "N", "N", "N", "W", "W", "W", "C", "C", "C", "W", "W", "W", "C", "C", "C", "W", "W", "W", "C", "C", "C"], "cartesian_positions_angstrom": [[2.454, 0.009, -14.0], [-0.066, 1.472, -14.004], [2.452, 2.92, -13.89], [4.091, 0.096, -12.652], [1.576, 1.383, -12.654], [-0.794, 2.92, -12.643], [-0.082, 1.447, -11.251], [2.422, 0.026, -11.238], [3.827, 0.468, -9.955], [1.31, 1.017, -9.928], [-0.603, 2.906, -9.862], [3.022, 2.915, -9.908], [3.778, 0.678, -8.527], [1.263, 0.801, -8.502], [2.598, 2.913, -8.496], [-0.08, 2.915, -8.462], [1.264, 3.602, -8.036], [-0.02, 1.456, -7.978], [2.54, 1.461, -7.968], [-1.263, 3.676, -7.899], [1.257, 3.621, -6.449], [-0.008, 1.454, -6.433], [2.528, 1.45, -6.424], [-1.257, 3.658, -6.396], [1.259, 2.178, -5.922], [-0.008, 0.003, -5.912], [2.528, 0.002, -5.901], [3.779, 2.186, -5.907], [2.525, 0.004, -4.361], [5.031, 0.002, -4.371], [1.26, 2.18, -4.374], [-1.259, 2.183, -4.367], [1.258, 0.729, -3.857], [0.002, 2.908, -3.855], [3.781, 0.73, -3.85], [2.517, 2.91, -3.856], [1.259, 0.727, -2.313], [0.0, 2.907, -2.313], [3.777, 0.727, -2.313], [2.518, 2.907, -2.313], [2.518, 1.454, -1.799], [1.259, 3.634, -1.799], [0.0, 1.454, -1.799], [-1.259, 3.634, -1.799], [2.518, 1.454, -0.257], [1.259, 3.634, -0.257], [0.0, 1.454, -0.257], [-1.259, 3.634, -0.257], [-1.259, 2.18, 0.257], [-2.518, 4.361, 0.257], [1.259, 2.18, 0.257], [0.0, 4.361, 0.257], [-1.259, 2.18, 1.799], [-2.518, 4.361, 1.799], [1.259, 2.18, 1.799], [0.0, 4.361, 1.799], [0.0, 2.907, 2.313], [1.259, 0.727, 2.313], [2.518, 2.907, 2.313], [3.777, 0.727, 2.313], [0.004, 2.91, 3.854], [1.262, 0.725, 3.849], [2.513, 2.908, 3.858], [3.775, 0.724, 3.856], [0.006, 1.453, 4.355], [2.513, 1.452, 4.368], [-1.259, 3.631, 4.366], [1.257, 3.638, 4.383], [0.01, 1.451, 5.888], [2.507, 1.452, 5.908], [-1.265, 3.631, 5.909], [1.258, 3.646, 5.935], [3.784, 2.148, 6.386], [0.01, 0.017, 6.437], [1.253, 2.195, 6.439], [2.498, 0.005, 6.437], [3.787, 2.118, 7.883], [0.017, 0.009, 7.986], [2.485, 0.001, 7.999], [1.262, 2.22, 8.011], [2.612, 2.899, 8.416], [-0.08, 2.9, 8.464], [3.763, 0.599, 8.549], [1.254, 0.821, 8.569], [3.059, 2.88, 9.747], [-0.588, 2.881, 9.858], [3.766, 0.258, 10.026], [1.249, 1.128, 10.049], [2.027, 2.869, 11.361], [-0.339, 4.332, 11.365], [-0.344, 1.41, 11.36], [-1.26, 2.869, 12.74], [1.278, 4.35, 12.781], [1.278, 1.393, 12.779], [-0.408, 4.322, 14.183], [-0.406, 1.419, 14.177], [2.12, 2.872, 14.182], [1.276, 4.32, 15.593], [1.283, 1.415, 15.597], [-1.247, 2.871, 15.593], [-0.403, 1.417, 17.016], [2.114, 2.872, 17.014], [-0.404, 4.324, 17.032], [1.262, 4.326, 18.422], [1.278, 1.408, 18.418], [-1.237, 2.879, 18.422]]}}], "run_times": ["structure search with the learned potential PET-MAD (106 atoms): 680 s on 16 vCPUs (AMD EPYC).", "r²SCAN relaxation in our DFT code (106 atoms): 542 s on 16 vCPUs (Intel Xeon).", "r²SCAN single point in our DFT code (106 atoms): 194 s on 16 vCPUs (Intel Xeon)."]}